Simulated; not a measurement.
{"formula": "Sr2NiPd4Sn3", "space_group": "P-4m2", "property": "electric field gradients and quadrupole couplings", "method": {"name": "r²SCAN", "program": "dft", "known_error": "In our tests on 74 crystals, none a known magnet or with a U, 83 quadrupole couplings lay typically 10% from the measured ones, but small ones can be far off, and in four salts with nearly degenerate d orbitals Fe's Mössbauer splittings were mostly 1.6 to 3 times too large."}, "notes": ["Spin–orbit coupling is left out, which can move the gradients at and beside Sn. In our tests it moved some heavy elements' by next to nothing, and Bi's in Bi₂Se₃ by over half.", "The gradients are those of the magnetic state, whose order, uneven filling of the orbitals or slight distortion can give a site a gradient or an asymmetry that the structure's symmetry forbids.", "The remaining notes are on the crystal's structure and ground state.", "r²SCAN can give a metal moments that are too large, or that the real one lacks, and can choose the wrong order."], "caution": "Some of these results are doubtful; see the notes after them.", "values": {"sites": null}, "structure": {"cell": {"a": 4.519, "c": 10.788}, "sites": [["Sr", "2g", 0, 0.5, 0.2423], ["Ni", "1a", 0, 0, 0], ["Pd", "1c", 0.5, 0.5, 0.5], ["Pd", "1d", 0, 0, 0.5], ["Pd", "2g", 0, 0.5, 0.8753], ["Sn", "1b", 0.5, 0.5, 0], ["Sn", "2g", 0, 0.5, 0.6292]], "relaxed_in": "r²SCAN", "starting_structure": "a calculated one from the Alexandria database"}, "ground_state": {"method": "r²SCAN", "program": "dft", "energy_above_hull_meV_per_atom": 90, "magnetic_order": "antiferromagnetic", "kind_of_order_is_decided_in_this_method": false}, "notes_on_the_results": {"notes": ["The gradients are for atoms at rest. Vzz is the tensor's principal value of largest size, in 10²¹ V/m², and η its asymmetry. C_Q is the size of eQVzz/h, for ⁶¹Ni, which has spin 3/2 and Q = +162 mb (Stone, IAEA, INDC(NDS)-0833, 2021). A site's number counts its element's sites in the structure's order. None is given as a value, since a gradient at Ni didn't settle.", "The gradient at Ni didn't settle, since its Vzz of about +0.93 changes by 0.37 on a coarser mesh of k-points.", "Vzz at other sites: Sr −0.70 to +0.68, Pd1 +2.50, Pd2 +2.91, Pd3 +2.15 to +3.03, Sn1 −8.20, Sn2 −2.10 to −1.05.", "At another element's site that isn't called unsure, a coarser mesh of k-points may change the gradient by up to a quarter, or by 0.04 × 10²¹ V/m² where it is small.", "The remaining notes are on the crystal's structure and ground state.", "The magnetic order is undecided, since the lowest states are too close to rank with confidence.", "In its magnetic order, a distortion strains the crystal by up to 0.4% and shifts atoms by up to 0.04 Å, which is averaged out in the structure that is given."]}, "run_times": {"this_property": ["r²SCAN single point with electric field gradients, 2 runs (20 atoms, spin-polarised): 2.7 min (216 k-points) and 3.5 min (400 k-points) on 16 vCPUs (Intel Xeon)."]}}